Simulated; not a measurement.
{"formula": "KInZrCl6", "space_group": "P-31c", "property": "refractive index and optical absorption", "method": {"name": "r²SCAN+rVV10 by independent particles, moved to HSE06's gap, without excitons, local fields, phonons or spin–orbit coupling", "program": "dft", "known_error": "In our tests on 54 crystals with direct gaps over 1.2 eV, it missed the refractive index measured below the gap by 3% on average, while Abbe numbers were about a quarter too high, and absorption near the edge was often only half the measured."}, "notes": ["The onsets share the error of HSE06's gap. In our tests on 31 oxides and halides of Zn, Cd, Ga, In, Ge, Sn or Sb, HSE06's gap was nearly always narrower than the measured one, by 0.55 eV on average.", "The remaining notes are on the crystal's structure and ground state.", "The gap of a halide in r²SCAN+rVV10 is typically 25 to 35% too narrow, by our tests."], "values": {"refractive_index_at_long_wavelengths": 1.87, "electronic_permittivity": 3.51, "refractive_index_at_589_nm": 1.95, "refractive_index_at_589_nm_by_polarisation": {"across c": 1.96, "along c": 1.94}, "birefringence_at_long_wavelengths": 0.026, "birefringence_at_589_nm": 0.026, "abbe_number": 13, "onset_of_direct_absorption_at_1_per_μm_eV": 3.36, "onset_above_band_gap_eV": 0.28, "onset_of_direct_absorption_at_10_per_μm_eV": 3.57, "direct_absorption_at_589_nm_per_μm": 0, "efficiency_of_an_ideal_solar_cell_0.5_μm_thick_by_direct_absorption_percent": 1.8}, "structure": {"cell": {"a": 7.502, "c": 11.479}, "sites": [["K", "2c", "1/3", "2/3", 0.25], ["In", "2b", 0, 0, 0], ["Zr", "2d", "2/3", "1/3", 0.25], ["Cl", "12i", 0.0619, 0.3973, 0.626]], "relaxed_in": "r²SCAN+rVV10", "starting_structure": "a calculated one from the Alexandria database"}, "ground_state": {"method": "r²SCAN+rVV10", "program": "dft", "energy_above_hull_meV_per_atom": 53, "magnetic_order": "none"}, "notes_on_the_results": {"notes": ["Every transition is moved up by 0.69 eV, which makes the least direct gap 3.26 eV, as in HSE06. The band gap in HSE06 is 3.08 eV, and without phonons nothing is absorbed between the two.", "The transition across r²SCAN+rVV10's least direct gap, at Γ, is weak: its Kane energy 2|p|²/m is 0.03 eV, as a mean over polarisations (0.00 across c and 0.10 along c). The first transition at that point whose mean Kane energy is 1 eV or more lies 0.63 eV higher.", "The polarisations' onsets lie close together: their spread, from where one reaches 1 per μm to where all do, is 0.02 eV.", "Up to 10 eV, the mean ε₂, smoothed by 0.1 eV, has peaks of 4.0 at 3.8 eV, 7.7 at 5.5 eV, 3.2 at 7.2 eV and 3.0 at 8.3 eV.", "Sunlight (AM1.5G) offers 1.4 mA/cm² above the band gap of 3.08 eV, of which a film 500 nm thick on a mirror, with no reflection at its front, absorbs 0.7 by direct transitions. With only the radiative loss of a perfect absorber with that gap, a film's efficiency would be 1.8%."]}, "run_times": {"this_property": ["HSE06 single point with band energies (18 atoms, 18 k-points, bands at 3 k-points): 30 s on 16 vCPUs (Intel Xeon).", "r²SCAN+rVV10 single point with independent-particle optics (18 atoms, 48 k-points, 184 bands, k·p interpolation between the k-points): 87 s on 4 vCPUs (Intel Xeon).", "r²SCAN+rVV10 single point with independent-particle optics (18 atoms, 48 k-points, 1 k-point for the optics, 51 empty bands): 46 s on 4 vCPUs (Intel Xeon).", "Together these used 17 vCPU-minutes."]}}